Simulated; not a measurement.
{"formula": "KAmO2(CO3)", "space_group": "P6_3/mmc", "property": "band gap", "method": {"name": "HSE06, without phonons or spin–orbit coupling", "program": "our DFT code", "known_error": "We have no test on such magnets, and in our tests on four magnetic dioxides of actinides HSE06 missed the measured gap by 0.3 eV on average."}, "notes": ["With americium this gap may depend on the code: in our one test, of its diiodide, VASP's was 0.4 eV narrower than our DFT code's.", "HSE06 with spin–orbit coupling isn't set up here for magnets.", "Spin–orbit coupling, which is left out, splits a partly filled f shell, and may change this gap markedly.", "The remaining notes are on the crystal's structure and ground state.", "Nearly all the compounds of Am from which the hull is built are copies of like elements' compounds, so a missing competing phase is likelier than usual.", "A partly filled 5f shell has several states in r²SCAN, and a calculation can end in one that is up to 0.1 eV per atom above the lowest, with another gap and another ranking of the magnetic orders. In our tests against measurement, r²SCAN bound trivalent americium too weakly, by about 0.8 eV for each Am atom, and tetravalent by 0.4. So it can make americium divalent where it really isn't.", "r²SCAN puts the filled 5f levels of americium too high and the empty ones too low, so the real gap may be much wider than r²SCAN's, as it was by 1.5 to 2 eV in our tests of three dioxides.", "The ground state's two gaps alone don't show whether spin–orbit coupling has inverted the bands.", "r²SCAN can choose the wrong magnetic order, or give one to a crystal that really has none."], "caution": "The crystal's structure or ground state is in some doubt; see the notes after the results.", "structure": {"cell": {"a": 5.13, "c": 9.795}, "sites": [["K", "2a", 0, 0, 0], ["Am", "2c", "1/3", "2/3", 0.25], ["C", "2d", "1/3", "2/3", 0.75], ["O", "4f", "1/3", "2/3", 0.0666], ["O", "6h", 0.8113, 0.6226, 0.25]], "relaxed_in": "r²SCAN", "starting_structure": "a guess, made by putting other elements into another crystal's structure, with its cell estimated from like compounds, by learned potentials and a fit to DFT's volumes"}, "values": {"band_gap_eV": 2.4, "gap_type": "indirect", "valence_top_at": "A", "conduction_bottom_at": "M", "least_direct_gap_eV": 2.56, "least_direct_gap_at": "Γ", "band_gap_with_spin_orbit_eV": null}, "ground_state": {"method": "r²SCAN", "program": "our DFT code", "energy_above_hull_meV_per_atom": 20, "band_gap_eV": 0.25, "band_gap_with_spin_orbit_eV": 0.26, "magnetic_order": "antiferromagnetic", "kind_of_order_is_decided_in_this_method": false}, "notes_on_the_results": {"notes": ["The remaining notes are on the crystal's structure and ground state.", "The ground state's moments on americium are the spins alone, without the orbital moments that spin–orbit coupling brings. The real moments on americium, and their order, may be quite different, or they may vanish.", "The magnetic order is undecided, since the lowest states are too close to rank with confidence.", "The gap depends on the order: in r²SCAN and on the same k-points, another state, with a net moment of 4.0 μB per formula unit, has a gap that is 0.13 eV narrower.", "A distortion to a lower symmetry strains the crystal by up to 0.8% and shifts atoms by up to 0.02 Å, which is averaged out in the structure that is given."]}, "run_times": {"this_property": ["Our DFT code, HSE06 single point with band energies (16 atoms, 36 k-points, bands at 3 k-points, spin-polarised): 5.9 min on 16 vCPUs (Intel Xeon).", "Our DFT code, PBEsol+U single point, 2 runs (16 atoms, 16 k-points, spin-polarised): 26 to 55 s each on 4 vCPUs (Intel Xeon).", "Our DFT code, PBEsol+U search for the lowest filling of the orbitals (16 atoms, 16 k-points, spin-polarised, light settings): 2.9 min on 4 vCPUs (Intel Xeon).", "Our DFT code, HSE06 single point, with its SCF unconverged, 2 runs (16 atoms, 36 k-points, spin-polarised): 97 s to 3.9 min each on 16 vCPUs (Intel Xeon).", "Together these used 3.3 vCPU-hours."]}}